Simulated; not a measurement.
{"formula": "Y3Pt2", "space_group": "P4/mbm", "property": "Bader charges", "method": {"name": "r²SCAN, with Bader's analysis of the density", "program": "our DFT code", "known_error": "In our tests on over 100 crystals, our DFT code's and VASP's mean charges of an element differed by 0.01 e in the median, and by about 0.3 e at most, in perchlorates, where our DFT code's match a calculation with all the electrons."}, "notes": ["Sites are numbered by element in the order of the structure's list, and are given only where an element's atoms differ by 0.05 e or more.", "A Bader charge is not an oxidation state: in a salt it's usually smaller, and in an alloy it also counts how the atoms share the space.", "Our own script averages the atoms' charges, and gives any maximum of the density on a bond between two like atoms of a non-metal or metalloid to those atoms.", "Electrons between the atoms, as in an electride, count as an atom's unless the density has a maximum there.", "The values leave out spin–orbit coupling."], "values": {"mean_charges_e": {"Y": 1.47, "Pt": -2.21}, "charges_of_unlike_sites_e": {"Y1": 1.08, "Y2": 1.66}, "mean_basin_volumes_Å3": {"Y": 18.0, "Pt": 32.4}}, "structure": {"cell": {"a": 7.678, "c": 4.029}, "sites": [["Y", "2a", 0, 0, 0], ["Y", "4h", 0.1602, 0.6602, 0.5], ["Pt", "4g", 0.3609, 0.8609, 0]], "relaxed_in": "r²SCAN", "starting_structure": "a calculated one from the Open Quantum Materials Database"}, "ground_state": {"method": "r²SCAN", "program": "our DFT code", "energy_above_hull_meV_per_atom": 31, "magnetic_order": "none"}, "notes_on_the_results": {"notes": ["The remaining notes are on the crystal's structure and ground state.", "Another structure of this formula, one built by analogy with a form of Y₃Pd₂, in space group R-3, lies 21 meV per atom below the crystal."]}, "run_times": {"this_property": ["Our DFT code, r²SCAN single point with Bader charges (10 atoms, 384 k-points): 66 s on 4 vCPUs (Intel Xeon)."]}}